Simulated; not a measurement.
{"formula": "KEuVO4", "space_group": "Cmcm", "property": "orbital make-up of the electronic states", "method": {"name": "r²SCAN, with Löwdin's projections of the states", "program": "our DFT code", "known_error": "In our tests on 61 crystals, our DFT code and VASP agreed within 0.05 eV on a centre and 1 point on a share nine times in ten, but another choice of orbitals often changes a share by 10 to 60% of itself, and typically moves a centre by 0.1 eV, or by 0.3 for an early metal's d and 0.7 for a metal's p."}, "notes": ["Our DFT code projects the states on free atoms' orbitals, made orthogonal by Löwdin's method, and our own script averages over energy, so counts and shares are approximate.", "A shell's centre is the mean energy of the middle 80% of its filled states, over all its element's atoms, and its marks are the means around their 10% and 90% points. Its count includes its share of the bonds, so a formally empty shell has one too.", "What a shell has below the lowest energy that is counted, as in the 2s bands of N, O and F, is left out, so its count can be short.", "Energies are from the valence-band top, and states are counted down to −12 eV, or −17 for K 3p. A shell may have gaps between its marks, so its centre is a mean and needn't be a level. Weight in a distant band can pull a mark far out, and the centre too.", "The shares of the highest filled and the lowest empty state are means over any states that are degenerate with them. Those within 0.3 eV can differ, since a flatter band nearby can outweigh that state.", "The rest of the states lies in shells that aren't named, such as most elements' outer s, or in no orbital, as between the atoms. Most metals' empty p shells aren't projected on, so their neighbours' counts and shares take in part of that weight.", "The d shell of Eu is wide enough to take in part of the neighbours' states, so its weight in the filled states can be too high.", "These states are calculated without spin–orbit coupling, which would split Eu 4f.", "The remaining notes are on the crystal's structure and ground state.", "r²SCAN can make the volume of a compound of divalent Eu 5% too small.", "r²SCAN puts europium's filled 4f states too high, so the real gap may be much wider than r²SCAN's.", "r²SCAN can choose the wrong magnetic order, or give one to a crystal that really has none."], "caution": "The crystal's structure or ground state is in some doubt; see the notes after the results.", "values": {"filled_shells": {"K 3p": {"electrons_per_atom": 5.9, "centre_eV": -14.92, "lower_mark_eV": -15.0, "upper_mark_eV": -14.8}, "Eu 5d": {"electrons_per_atom": 0.8, "centre_eV": -5.77, "lower_mark_eV": -6.6, "upper_mark_eV": -4.2}, "Eu 4f": {"electrons_per_atom": 6.8, "centre_eV": -0.18, "lower_mark_eV": -0.3, "upper_mark_eV": -0.1}, "V 3d": {"electrons_per_atom": 3.0, "centre_eV": -6.29, "lower_mark_eV": -6.7, "upper_mark_eV": -4.3}, "O 2p": {"electrons_per_atom": 4.8, "centre_eV": -5.33, "lower_mark_eV": -6.5, "upper_mark_eV": -4.1}}, "shares_within_0.3_eV_of_the_valence_band_top_percent": {"Eu 4f": 96, "V 3d": 2, "O 2p": 1}, "shares_within_0.3_eV_of_the_conduction_band_bottom_percent": {"V 3d": 60, "O 2p": 16, "Eu 5d": 13, "Eu 4f": 8, "the rest": 3}, "shares_of_the_highest_filled_state_percent": {"Eu 4f": 97, "O 2p": 2, "the rest": 1}, "shares_of_the_lowest_empty_state_percent": {"V 3d": 64, "Eu 5d": 20, "O 2p": 12, "the rest": 4}, "other_spins_edge_below_the_valence_band_top_eV": 3.79, "other_spins_edge_above_the_conduction_band_bottom_eV": 0.43, "top_and_bottom_have_opposite_spins": false}, "structure": {"cell": {"a": 5.922, "b": 9.813, "c": 7.727}, "sites": [["K", "4c", 0, 0.3145, 0.25], ["Eu", "4a", 0, 0, 0], ["V", "4c", 0, 0.6565, 0.25], ["O", "8f", 0, 0.2389, 0.5747], ["O", "8g", 0.2417, 0.5524, 0.25]], "relaxed_in": "r²SCAN", "starting_structure": "a calculated one from the Open Quantum Materials Database"}, "ground_state": {"method": "r²SCAN", "program": "our DFT code", "energy_above_hull_meV_per_atom": 42, "magnetic_order": "ferromagnetic"}, "notes_on_the_results": {"notes": ["The highest energy at which K 3p holds most of the states is −14.80 eV, and the next band begins 7.80 eV above that.", "The remaining notes are on the crystal's structure and ground state.", "The crystal lies 42 meV per atom above another structure of this formula, one built by analogy with a form of KSrVO₄, in space group P2_12_12_1."]}, "run_times": {"this_property": ["Our DFT code, r²SCAN single point with density of states (14 atoms, 245 k-points, 847-point k-mesh for the density of states, spin-polarised): 47 s on 16 vCPUs (AMD EPYC)."]}}